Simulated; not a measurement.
{"formula": "CaSnO2S", "space_group": "P4mm", "property": "large polarons", "method": {"name": "r²SCAN, by Fröhlich's model and Feynman's solution of it, from the band masses, the Born charges and the vibrations at Γ", "program": "dft", "known_error": "In our tests on six simple semiconductors and halides, the electrons' coupling lay within 20% of the value that follows from measurements in five (listed by Devreese, arXiv:cond-mat/0004497) and was half of it in CuCl (whose measured phonon we took from memory), and holes, edges of d or f bands and compounds of Pb, Bi or Po weren't tested."}, "notes": ["Spin–orbit coupling is left out. Where an edge is made of the levels of Sn, other than s levels, it can change that carrier's mass severalfold, and the other values change with the mass.", "Masses are in electron masses, at the polar phonons' energy from each band edge, and α is the Fröhlich coupling. The model leaves out short-range forces, which can trap a carrier whatever its α.", "The remaining notes are on the crystal's structure and ground state.", "The gap in r²SCAN is typically 20 to 30% too narrow, by our tests."], "caution": "Some of these results are doubtful; see the notes after them.", "structure": {"cell": {"a": 3.842, "c": 5.791}, "sites": [["Ca", "1a", 0, 0, 0], ["Sn", "1b", 0.5, 0.5, 0.3708], ["O", "2c", 0.5, 0, 0.2438], ["S", "1b", 0.5, 0.5, 0.7784]], "relaxed_in": "r²SCAN", "starting_structure": "a calculated one from the Open Quantum Materials Database"}, "values": {"electron_frohlich_coupling": 0.899, "electron_polaron_binding_meV": 52, "electron_polaron_mass_m_e": 0.24, "hole_frohlich_coupling": 2.69, "hole_polaron_binding_meV": 159, "hole_polaron_mass_m_e": 3.0, "mean_longitudinal_polar_phonon_meV": 57}, "ground_state": {"method": "r²SCAN", "program": "dft", "energy_above_hull_meV_per_atom": 22, "magnetic_order": "none"}, "notes_on_the_results": {"notes": ["ε∞ is 4.45 and ε₀ is 10.0, and 1/ε∞ − 1/ε₀, as a mean over directions, is 0.126. The longitudinal polar modes that screen most lie between 32 and 84 meV.", "Electrons, at Γ: the conductivity mass is 0.21, and α uses ⟨√m⟩² = 0.20. Summed over the polar modes, α is 0.90, and with a mean phonon of 57 meV the length √(ħ/2mω) is 18.1 Å. The polaron is bound by 51.9 meV, and its mass is 0.24.", "Holes, at X: the conductivity mass is 1.3, and α uses ⟨√m⟩² = 1.9. Summed over the polar modes, α is 2.69, and with a mean phonon of 57 meV the length √(ħ/2mω) is 6.0 Å. The polaron is bound by 159 meV, and its mass is 3.0. With the band's anisotropy, the coupling adds to the polaron's mass, to first order, as α = 4.09 would in a round band. By direction and band, the masses run from about 0.48 to 9.2 or more, so one mass stands for them only roughly.", "Each band within 0.12 eV of an edge is calculated out to 0.4 Å⁻¹ from it, and interpolated smoothly between the calculated directions. The conductivity mass is from the carriers' mean squared speed in those bands, by Boltzmann's weights. Their kT is set to two fifths of the phonons' energy, so that a parabolic band's current would be carried at that energy.", "For the coupling and the range of masses, a band is taken as a parabola in each direction, which understates α and the polaron's mass where it flattens further out. Where it doesn't reach the phonons' energy, the parabola is fitted where it comes nearest to that, and is rough. In the coupling, a split-off band counts by its Boltzmann factor at 300 K, or is left out if it's over 0.04 eV away and flat in some direction. A polaron's mass is the conductivity mass times the factor that Feynman's whole solution gives for the ellipsoid that best fits its band.", "With so narrow a calculated gap, ε∞ and a light band's mass can be far off, and the polarons' values with them."]}, "run_times": {"this_property": ["r²SCAN DFPT Γ-point phonons, permittivity and Born charges with their ground state (5 atoms, 256 k-points, further k-points of its own for the field's response): 16 s on 16 vCPUs (AMD EPYC).", "r²SCAN single point with band energies, 2 runs (5 atoms, 100 k-points): 14 s (bands at 49 k-points) and 14 s (bands at 56 k-points) on 4 vCPUs (Intel Xeon).", "Together these used 6.1 vCPU-minutes."]}}